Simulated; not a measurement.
{"film": "amorphous InGaZnO₄", "defect": "one added H", "method": "Plane-wave PAW DFT in VASP 6.6.1, with the potentials In_d, Ga_d_GW, Zn, O and H, at 450 eV, in a periodic amorphous cell of about 72 metal atoms, made self-consistent at the one k-point (¼, ¼, ¼). Each run begins with a rough one in PBEsol, which in a charged cell gives a BRMIX warning, as it starts from neutral atoms. Every run is a single point at a structure that r²SCAN relaxed in our DFT code, in a cell that a learned potential had quenched. A defect's structure is a minimum from a search about one site. It needn't be the lowest there, nor its charge the stable one. The cell has one defect for about 100 O, and a uniform background cancels any charge. Its O are matched to the perfect film's by the least movement, which also names any vacant site, and a distance from the defect is from the nearest of that site and its H. r²SCAN and LAK are meta-GGAs, and HSE06 is a screened hybrid. A quadrupole coupling, as NMR sees it, is C_Q = eQV_zz/h, where V_zz is the largest principal value in size of the electric field gradient at the nucleus, with the atoms at rest and no spin. η is that tensor's asymmetry, from 0 to 1, and near 1 the sign of C_Q means little. Q is 2.85783 for ²H, −25.58 for ¹⁷O, 772 for ¹¹⁵In, 107 for ⁷¹Ga and 122 for ⁶⁷Zn, in mb (Pyykkö, Mol. Phys. 116, 1328, 2018), the last good to 8%. The cores are frozen, so their polarisation is left out. The atoms described are any H, any hydroxyl's O, the nearest metal to any H on metal and, where electrons are trapped, the nearby metal or pair of metals whose spheres gain most s electrons in r²SCAN. Beside an H, those must also match the metals that hold the electrons in our DFT code. If that leaves no O or no metal, the most changed one is added, which is that within 4 Å whose 1s level the defect moves most, up or down. In, Ga and Zn count as bonded to O within 2.65, 2.35 and 2.5 Å, and to H within 2.45, 2.2 and 2.25, and H to O within 1.3.", "film's_making": "The film is modelled by 8 cubic, periodic and stoichiometric cells of 168 atoms, with no surface and no hydrogen of their own. A learned potential cooled each from a melt, at 10 K/ps from 1,900 to 700 K, at no pressure. r²SCAN relaxed the cells to zero pressure, though a cube keeps a shear stress of about 1 GPa, and aged them: it put a vacancy (neutral, and +2) or a proton at each O, or a hydride beside each metal atom, relaxed, undid that and relaxed again, and kept any form that was over 0.04 eV lower with no O–O or metal–metal bond. A wider search can still find lower ones. A sputtered or ALD film isn't made so, and its structure may differ.", "known_errors": "Against PySCF's r²SCAN with all electrons in 11 small molecules, the gradients at In, Ga and Zn were on average 10 to 12% too small with the usual potentials, and 2 to 4% with semicore ones, which free the next s and p shells. With either they were about 4% too small at O, and 3% too large at H. In four cells of amorphous InGaZnO₄, semicore potentials raised In's by 10%, Ga's by 9% and Zn's by 4%. No value here is corrected for that. In five defects' cells with the usual potentials, a cutoff of 600 eV or four k-points moved an element's in r²SCAN by under 1% on average. No larger cell was tried, and no second code has repeated a film.", "lab_check": "Against seven measured couplings of Zn, Ga and O in crystalline oxides and hydroxides, r²SCAN's median miss was 20%, which misses our bar of 15%, LAK's 20% and HSE06's 18%. r²SCAN's were 20 to 26% too small at three Ga, 43% at the one Zn, and up to 17% too large at three O. With semicore potentials, which we tried afterwards, its median miss was 18%. We found none at In or H, or in a film.", "series": "Quadrupole couplings: added H atoms in amorphous InGaZnO₄", "cell": {"name": "cell 1, site 119", "atoms_with_no_defect": "In24 Ga24 Zn24 O96", "side_Å": 12.93, "film's_density_g/cm³": 5.84}, "charge": "−1", "hydrogen_is": "H on metal", "atoms_within_4_Å_of_the_defect_or_described_below,_by_their_numbers_in_this_cell,_xyz_in_Å": "H 168: 0.00 0.00 0.00; In 22: 0.43 -1.97 -0.44; In 18: -0.08 1.47 -1.47; O 88: -0.24 -0.78 -2.17; O 101: 1.51 0.74 1.82; O 105: -2.55 0.56 0.33; Ga 30: -1.48 1.52 1.63; Zn 61: 2.63 0.46 0.17; O 80: -0.63 2.62 0.28; In 14: -2.25 -0.50 -1.44; O 117: 2.00 1.30 -1.44; O 89: -1.74 -2.17 -0.18; Ga 40: 0.46 -0.49 2.72; O 129: -1.30 -0.12 2.57; O 73: 0.68 -2.16 1.81; O 110: 2.48 -1.57 -0.09; Zn 57: -2.46 -1.33 1.60; O 119: -2.05 1.43 -2.29; O 74: -0.33 2.41 2.90; Ga 43: 1.46 2.70 2.38", "about_this_form": ["A wider search in r²SCAN has since found a lower form at this site and charge.", "This form came from a search for H on metal, which usually isn't the lowest at this charge: in r²SCAN a hydroxyl beside a metal–metal bond is often lower."], "nuclei": [{"nucleus": "²H of atom 168", "is": "an H on metal", "neighbours_(and_how_many_O_each_metal_has)": "In at 2.06 Å (5 O), In at 2.08 Å (5 O); nearest O at 2.32 and 2.48 Å", "C_Q_MHz": {"r²SCAN": 0.024, "LAK": 0.025, "HSE06": 0.026}, "η": {"r²SCAN": 0.59, "LAK": 0.58, "HSE06": 0.56}}, {"nucleus": "¹⁷O of atom 88", "is": "the most changed O within 4 Å", "neighbours_(and_how_many_O_each_metal_has)": "Ga at 1.87 Å (4 O), In at 2.16 Å (5 O), In at 2.21 Å (5 O), In at 2.36 Å (5 O)", "from_the_defect_Å": 2.32, "in_the_perfect_film": "Ga at 1.95 Å (4 O), In at 2.15 Å (5 O), In at 2.20 Å (5 O), In at 2.31 Å (5 O)", "moved_from_there_Å": 0.37, "in_the_perfect_film_in_r²SCAN": {"C_Q_MHz": 2.28, "η": 0.2}, "C_Q_MHz": {"r²SCAN": 2.01, "LAK": 1.92, "HSE06": 2.13}, "η": {"r²SCAN": 0.44, "LAK": 0.47, "HSE06": 0.41}}, {"nucleus": "¹¹⁵In of atom 22", "is": "the nearest metal to an H on metal", "neighbours": "O at 2.12, 2.19, 2.20, 2.21 and 2.26 Å; H at 2.06 Å; nearest metal In at 3.22 Å", "from_the_defect_Å": 2.06, "in_the_perfect_film": "O at 2.10, 2.11, 2.18, 2.20 and 2.20 Å; nearest metal Zn at 3.28 Å", "moved_from_there_Å": 0.23, "in_the_perfect_film_in_r²SCAN": {"C_Q_MHz": -156, "η": 0.91}, "C_Q_MHz": {"r²SCAN": 136, "LAK": 135, "HSE06": 146}, "η": {"r²SCAN": 0.98, "LAK": 0.96, "HSE06": 0.94}}], "other_atoms_within_4_Å": {"columns": "the atom (and its neighbours), its distance from the defect in Å, C_Q in MHz in the perfect film in r²SCAN, the same here in r²SCAN, LAK and HSE06, and η here in r²SCAN", "rows": ["In 18 (5 O and 1 H, was 5 O) 2.08 -261 -188 -186 -196 0.98", "O 101 (Ga2Zn2) 2.48 -3.17 -3.42 -3.35 -3.49 0.75", "O 105 (In2GaZn) 2.63 4.84 4.40 4.17 4.53 0.66", "Ga 30 (5 O) 2.67 19.7 21.3 21.5 21.9 0.13", "Zn 61 (5 O) 2.68 -17.1 -18.6 -19.0 -19.2 0.14", "O 80 (InGa2) 2.71 5.17 4.93 4.68 5.10 0.39", "In 14 (5 O) 2.72 -188 153 150 159 0.66", "O 117 (In2Zn2) 2.78 1.78 1.44 -1.38 1.55 0.98", "O 89 (In3Zn) 2.79 2.53 2.06 1.87 2.22 0.57", "Ga 40 (4 O) 2.80 12.8 -13.7 -13.6 -14.1 0.68", "O 129 (Ga2Zn) 2.88 3.73 3.79 3.54 3.90 0.22", "O 73 (InGa2Zn, was InGa2) 2.90 4.55 3.82 -3.70 3.95 0.98", "O 110 (InGaZn2) 2.94 -1.80 1.46 1.38 -1.55 0.95", "Zn 57 (5 O) 3.22 18.3 16.6 16.9 17.1 0.33", "O 119 (In2Ga) 3.39 3.71 -4.02 -3.84 -4.17 0.77", "O 74 (Ga3) 3.78 5.37 5.26 4.97 5.45 0.33", "Ga 43 (5 O) 3.88 -21.0 -20.0 -20.2 -20.6 0.90"]}, "run_times": ["r²SCAN ground state, with core levels and field gradients, in VASP, 2 runs (168 to 169 atoms): 577 to 845 s each on 16 vCPUs (AMD EPYC).", "LAK ground state, with core levels and field gradients, in VASP (169 atoms): 723 s on 16 vCPUs (AMD EPYC).", "HSE06 ground state, with core levels and field gradients, in VASP (169 atoms): 2,710 s on 16 vCPUs (AMD EPYC)."]}